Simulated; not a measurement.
{"formula": "ZnMnIn4Se8", "space_group": "P-4", "property": "orbital make-up of the electronic states", "method": {"name": "r²SCAN+rVV10, with Löwdin's projections of the states", "program": "our DFT code", "known_error": "In our tests on 61 crystals, our DFT code and VASP agreed within 0.05 eV on a centre and 1 point on a share nine times in ten, but another choice of orbitals often changes a share by 10 to 60% of itself, and typically moves a centre by 0.1 eV, or by 0.3 for an early metal's d and 0.7 for a metal's p."}, "notes": ["Our DFT code projects the states on free atoms' orbitals, made orthogonal by Löwdin's method, and our own script averages over energy, so counts and shares are approximate.", "A shell's centre is the mean energy of the middle 80% of its filled states, over all its element's atoms, and its marks are the means around their 10% and 90% points. Its count includes its share of the bonds, so a formally empty shell has one too.", "In our tests against measurement (in arXiv:1505.05245 and arXiv:2007.11150), r²SCAN put the d states of Zn and Cd 1.6 to 3.2 eV too high.", "Energies are from the valence-band top, and states are counted down to −12 eV, or −17 for Zn 3d, In 5s, In 5p and Se 4p. A shell may have gaps between its marks, so its centre is a mean and needn't be a level. Weight in a distant band can pull a mark far out, and the centre too.", "The shares of the highest filled and the lowest empty state are means over any states that are degenerate with them. Those within 0.3 eV can differ, since a flatter band nearby can outweigh that state.", "The rest of the states lies in shells that aren't named, such as most elements' outer s, or in no orbital, as between the atoms. Most metals' empty p shells aren't projected on, so their neighbours' counts and shares take in part of that weight.", "These states are calculated without spin–orbit coupling, which would split In 5p and Se 4p.", "The remaining notes are on the crystal's structure and ground state.", "Without a U, the gap in r²SCAN+rVV10 of a compound with moments on an open d shell can be several times too narrow.", "r²SCAN+rVV10 can choose the wrong magnetic order, or give one to a crystal that really has none."], "values": {"filled_shells": {"Zn 3d": {"electrons_per_atom": 10.0, "centre_eV": -6.4, "lower_mark_eV": -6.5, "upper_mark_eV": -6.0}, "Mn 3d": {"electrons_per_atom": 5.3, "centre_eV": -2.51, "lower_mark_eV": -3.5, "upper_mark_eV": -0.7}, "In 5s": {"electrons_per_atom": 1.0, "centre_eV": -5.96, "lower_mark_eV": -12.6, "upper_mark_eV": -3.6}, "In 5p": {"electrons_per_atom": 1.6, "centre_eV": null, "lower_mark_eV": null, "upper_mark_eV": -1.4}, "Se 4p": {"electrons_per_atom": 4.6, "centre_eV": -2.27, "lower_mark_eV": -4.9, "upper_mark_eV": -0.6}}, "shares_within_0.3_eV_of_the_valence_band_top_percent": {"Se 4p": 78, "Mn 3d": 15, "In 5p": 3, "In 5s": 1, "the rest": 4}, "shares_within_0.3_eV_of_the_conduction_band_bottom_percent": {"In 5s": 34, "Se 4p": 33, "Mn 3d": 3, "In 5p": 1, "the rest": 28}, "shares_of_the_highest_filled_state_percent": {"Se 4p": 82, "Mn 3d": 13, "In 5p": 1, "Zn 3d": 1, "the rest": 3}, "shares_of_the_lowest_empty_state_percent": {"In 5s": 37, "Se 4p": 29, "Mn 3d": 1, "the rest": 33}}, "structure": {"cell": {"a": 5.743, "c": 11.553}, "sites": [["Zn", "1a", 0, 0, 0], ["Mn", "1d", 0.5, 0.5, 0.5], ["In", "1b", 0, 0, 0.5], ["In", "1c", 0.5, 0.5, 0], ["In", "2g", 0, 0.5, 0.2475], ["Se", "4h", 0.2168, 0.2632, 0.8697], ["Se", "4h", 0.2327, 0.7219, 0.6345]], "relaxed_in": "r²SCAN+rVV10", "starting_structure": "a guess, made by putting other elements into a structure that a learned potential had relaxed, and scaling its cell"}, "ground_state": {"method": "r²SCAN+rVV10", "program": "our DFT code", "energy_above_hull_meV_per_atom": 2, "magnetic_order": "antiferromagnetic"}, "notes_on_the_results": {"notes": ["Part of In 5p lies far down, among the s bands, which pull its lower mark down to −12.6 eV, and can pull its centre too, which comes out at −5.14 eV, so neither is given as a value."]}, "run_times": {"this_property": ["Our DFT code, r²SCAN+rVV10 single point with density of states (28 atoms, 45 k-points, 360-point k-mesh for the density of states, spin-polarised): 8.8 min on 16 vCPUs (AMD EPYC)."]}}